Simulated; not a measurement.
{"what": "Modifying a surface, as before an etch: added HF, on a rearranged form of fluorinated α-Al₂O₃(1-102), with terminal F and bridging F", "coverage": "4 HF molecules in the cell, which is 3.3 per nm², or 4/5 for each (1×1) cell of the unreconstructed face", "series": "The coverage changes, through 1, 2, 4, 6 and 8 in the cell.", "method": "Plane-wave PAW DFT in our DFT code, with a smooth cutoff centred on 570 eV, a Γ-centred 2×2 mesh, a dipole correction, and Gaussian smearing of 0.02 eV, extrapolated to zero. Slabs and gases were relaxed in r²SCAN+rVV10. RPBE, rev-vdW-DF2 and HSE06 are single points on the r²SCAN+rVV10 structures and lattice, and of those only rev-vdW-DF2 has dispersion. The cell keeps the untreated lattice, so a modified layer can be strained. Energies have no zero-point, thermal or spin–orbit terms, and none is a barrier. Each slab's energy had a search for lower electronic states, spin-polarised ones included (a lighter one in HSE06). Each gas is the lowest of a few shapes, in each functional's own lowest spin, which needn't be the measured ground state.", "starting_surface": "Al₆₀F₄₀O₇₀, over 121.7 Å². The slab was cut from the bulk crystal, with 3 layers of five planes, of which the lowest is held. Some of the top layer's O were each exchanged for two F, at places that were sought with the learned potential PET-MAD and ranked in r²SCAN+rVV10. Its back has the same ending, which is held too. All that, and any count in its name, describes the surface as it was first made. A further search with nothing added, on learned potentials and then in DFT, found a rearranged form, which is the start here. Its energy against the first, in eV a cell, is -1.62 in r²SCAN+rVV10, -2.88 in RPBE and -1.61 in rev-vdW-DF2. Back bonds broken: 20 Al–O and 15 Al–F. New ones: none. Atoms other than H, N, O, S and halogens that lie over 1.2 Å from the first places that they best match: 5 Al (up to 1.4 Å). A real surface needn't have this form.", "search": "Basin hopping with short anneals, on the learned potentials PET-MAD-XS and PET-MAD-S (1.6), which have no spin, tried 5,986 structures, with the added atoms on the surface, in its bonds and beneath it. From the lowest, 400 more were tried on another learned potential. The lowest from a search that began on the surface as it was first made was a start and a candidate too. The lowest structures at a neighbouring coverage (after a further search) were also tried here, first on a learned potential. The structure shown was missed by this coverage's own search, and found by a further search from a neighbouring coverage's lowest. The surface's own atoms could move, but none was added or lost. A structure didn't count if a molecule had come off (but for a hydride that hydrogen bonds hold), if two like added atoms had bonded, if one lay among the held atoms, or if it stood over 6 Å above the starting top. DFT calculated 24 of them and relaxed 15, with PET-MAD-S choosing the optimiser's steps. The lowest in this cell needn't be the real surface's form, nor one that it can reach.", "known_errors": "This surface's values haven't been checked against measurements. On elemental metals, r²SCAN+rVV10 overbound 14 measured adatoms by a mean 12% of their bonds (0.41 eV), and RPBE erred by 5%. Against nine measured enthalpies of reactions among main-group gases, the bare electronic energies were off by a mean 2% (0.16 eV) in r²SCAN+rVV10, 8% in RPBE, 5% in rev-vdW-DF2 and 2% in HSE06. Against four of tungsten's fluorides, which also lack spin–orbit coupling, r²SCAN+rVV10 overbound by a mean 7% (0.9 eV). Removal energies haven't been checked against measurements, and aren't etch rates. They can jump by several eV between coverages, with how well the hole heals. Of about 1,600 whose remaining atoms another calculation also reached, a fifth were over 10% lower with the rest in its lowest known form. RPBE's removal energies can be far below the others'. In one test each on Si, TiN and HfO₂, relaxing the slabs in RPBE at its own volume raised them by 1, 5 and 19% (up to 0.65 eV), which closed under a fifth of that difference. A second search, twice as hard and from another seed, ended over 0.05 eV a cell above or below the first in 3 of 78 plain overlayers, and in 33 of 76 rebuilt layers. Those 33 differed by a median 3% of the mean reaction energy (0.04 eV), and four by over 10%. On the same structures and one k-point, VASP differed from our DFT code by a mean 0.7% in both 173 reaction energies (0.01 eV) and 100 removal energies (0.03 eV). Lower structures can still have been missed. A rebuilt layer's shift of levels depends on the structure that its search ended in, which all the methods share. In 76 such layers a second search moved it by a mean 22% (0.24 eV) in r²SCAN+rVV10, and by up to 2 eV, with a change of sign. It moved 78 plain overlayers' shifts by a mean 4%, and seven of those by 0.05 to 0.5 eV. ", "lowest_structure_in_r²SCAN+rVV10": "Back bonds broken in the cell: 17 (10 of them to the starting surface's bridging OH, NHₓ or F). Added atoms that lie beneath a neighbour, other than H on N, O or a halogen: 0. Atoms other than H, N, O, S and halogens that lie over 1.2 Å from the starting places that they best match: 10 Al (up to 6.2 Å; 3 lifted by over 1.5 Å, and at most 2.5). With so many moved, another matching of the atoms could give far fewer broken and new bonds. Still whole: 1 of the 4 HF. New bonds among the surface's own atoms: 17 Al–O and 8 Al–F.", "reaction_energies_eV (negative is downhill)": [{"reaction": "HF(g) → HF(surface, split or whole)", "mean_from_the_starting_surface": {"r²SCAN+rVV10": -1.65, "RPBE": -0.95, "rev-vdW-DF2": -1.45, "HSE06": -1.32}, "methods_on_its_sign": "they agree", "mean_from_2_to_4_in_the_cell": {"r²SCAN+rVV10": -1.69, "RPBE": -1.05, "rev-vdW-DF2": -1.48, "HSE06": -1.4}}], "taking_off_an_atom": {"about": "The energy to take one atom of the surface into the gas, alone or with ligands from within 5 Å. PET-MAD-S ranked up to 12 unlike atoms that have enough within that reach, mostly with only their own and the nearest others, and DFT relaxed what the easiest of those left behind. That had no further search, so each value is an upper bound on its reaction's energy in this cell. A lone atom was taken from a modified site. Bonds and moves are net changes, since a like atom can drop into the hole. Only these products were tried.", "from_this_surface": [{"leaves_as": "AlF₃(g)", "its_unpaired_electrons_in_r²SCAN+rVV10": 0, "energy_eV": {"r²SCAN+rVV10": 2.91, "RPBE": 1.58, "rev-vdW-DF2": 2.45, "HSE06": 2.28}, "methods_on_the_sign": "they agree", "bonds_cut": {"Al–F": 2}, "its_ligands": "It had 3 of its 3 ligands already.", "atoms_tried": 3, "largest_move_of_the_rest_Å": 0.71}, {"leaves_as": "H₂O(g)", "its_unpaired_electrons_in_r²SCAN+rVV10": 0, "energy_eV": {"r²SCAN+rVV10": 2.99, "RPBE": 1.94, "rev-vdW-DF2": 2.67, "HSE06": 2.64}, "methods_on_the_sign": "they agree", "bonds_cut": {"Al–O": 2, "F–H": 2}, "its_ligands": "It had 1 of its 2 ligands, and took 1 from other atoms.", "atoms_tried": 1, "largest_move_of_the_rest_Å": 1.89}]}, "the_modified_layer": {"about": "All in r²SCAN+rVV10, as means over each group. For the surface's own atoms, two numbers are the values before and after the modification. Bonds are judged by distance. A back bond joins two of the starting surface's atoms, other than H and terminal groups, and counts as broken once it's 25% longer or another atom has gone into it. ICOHP (more negative for a stronger covalent bond, and not a bond energy) and the bond order ICOBI come from our DFT code's own, still provisional projection, and compare only between bonds of the same elements. Bader's charges are left out where their basins are in doubt. Löwdin's depend on the projection, and show only trends. The starting surface already has atoms like the added ones, so which count as added, here and in the structure, goes only by matching their places, and differs from the net change. That also counts any contact that has only slipped across our limit for a bond, with hardly a move.", "added_atoms": [{"atoms": "2 F, bonded to 2 Al", "height_over_those_Å": 0.77, "Bader_charge_e": -0.9, "Löwdin_charge_e": -0.47, "F–Al": {"length_Å": 1.842, "ICOHP_eV": -5.03, "ICOBI": 0.36}}, {"atoms": "2 F, bonded to 1 Al", "height_over_those_Å": 1.15, "Bader_charge_e": -0.87, "Löwdin_charge_e": -0.54, "F–Al": {"length_Å": 1.638, "ICOHP_eV": -7.77, "ICOBI": 0.66}}, {"atoms": "3 H, bonded to 1 O", "height_over_those_Å": 0.3, "Bader_charge_e": 0.65, "Löwdin_charge_e": 0.42, "H–O": {"length_Å": 0.98, "ICOHP_eV": -9.21, "ICOBI": 0.73}}, {"atoms": "1 H, bonded to 2 F", "height_over_those_Å": 0.11, "Bader_charge_e": 0.74, "Löwdin_charge_e": 0.47, "H–F": {"length_Å": 1.152, "range_Å": [1.11, 1.19], "ICOHP_eV": -5.42, "ICOBI": 0.38}}], "net_change_in_the_count_of_F_atoms, by_their_bonds_to_atoms_other_than_H": {"F with 1": 2, "F with 2": -2, "F with 3": 4}, "lowest_and_highest_added_atom_over_the_starting_top_Å": [-2.83, 2.53], "mean_distance_to_the_nearest_like_added_atom_Å": {"H": 4.26, "F": 3.96}, "the_surface's_atoms": [{"atoms": "4 Al, bonded to 1 F of the added atoms", "rise_Å": -0.12, "Bader_charge_e": [2.6, 2.62], "change_of_Löwdin_charge_e": -0.03, "back_bonds_an_atom": {"before": 4.5, "kept": 4.2, "broken": 0.2, "new": {"O": 0.5}}, "kept_back_bonds": {"to": "F, O", "length_Å": [1.798, 1.877], "ICOHP_eV": [-5.75, -5.0], "ICOBI": [0.499, 0.413]}}, {"atoms": "2 lifted Al, bonded to 1 F of the added atoms", "rise_Å": 2.35, "Bader_charge_e": [2.62, 2.63], "change_of_Löwdin_charge_e": 0.08, "back_bonds_an_atom": {"before": 5.0, "kept": 2.0, "broken": 3.0, "new": {"F": 1.5, "O": 0.5}}, "kept_back_bonds": {"to": "F, O", "length_Å": [1.809, 1.817], "ICOHP_eV": [-5.23, -5.08], "ICOBI": [0.41, 0.404]}}, {"atoms": "2 F, bonded to 1 H of the added atoms", "rise_Å": -0.33, "Bader_charge_e": [-0.89, -0.81], "change_of_Löwdin_charge_e": 0.04, "back_bonds_an_atom": {"before": 2.0, "kept": 1.0, "broken": 1.0}, "kept_back_bonds": {"to": "Al", "length_Å": [1.857, 1.798], "ICOHP_eV": [-4.7, -5.69], "ICOBI": [0.351, 0.409]}}, {"atoms": "2 O, bonded to 1 H of the added atoms", "rise_Å": -0.35, "Bader_charge_e": [-1.71, -1.5], "change_of_Löwdin_charge_e": 0.15, "back_bonds_an_atom": {"before": 3.0, "kept": 1.5, "broken": 1.5, "new": {"Al": 1.0}}, "kept_back_bonds": {"to": "Al", "length_Å": [1.767, 1.913], "ICOHP_eV": [-6.17, -4.79], "ICOBI": [0.546, 0.406]}}, {"atoms": "1 lifted O, bonded to 1 H of the added atoms", "rise_Å": 3.28, "Bader_charge_e": [-1.71, -1.53], "change_of_Löwdin_charge_e": 0.08, "back_bonds_an_atom": {"before": 3.0, "kept": 1.0, "broken": 2.0, "new": {"Al": 1.0}}, "kept_back_bonds": {"to": "Al", "length_Å": [1.823, 1.799], "ICOHP_eV": [-5.21, -5.54], "ICOBI": [0.437, 0.515]}}], "broken_back_bonds_in_the_cell": 17}, "levels_eV": {"about": "The edges are the highest filled and lowest empty levels on the mesh, from the vacuum over the top face. The whole slab's are often states of its untreated back, so the upper half's take only levels with a third or more of their weight above about the starting slab's middle, and can jump by 1 eV or more as a level crosses that share. They are a thin slab's, which may be surface states, and aren't the bulk's ionisation energy or electron affinity.", "edges": {"r²SCAN+rVV10": {"before": {"whole_slab": [-7.8, -2.03], "upper_half": [-8.48, -2.03]}, "after": {"whole_slab": [-8.57, -2.54], "upper_half": [-9.13, -2.54]}}, "HSE06": {"before": {"whole_slab": [-8.93, -1.86], "upper_half": [-9.41, -1.86]}, "after": {"whole_slab": [-9.71, -2.41], "upper_half": [-10.05, -2.41]}}}, "rise_of_the_vacuum_level_over_the_held_atoms'_potential": {"r²SCAN+rVV10": 0.77, "RPBE": 0.76, "rev-vdW-DF2": 0.75, "HSE06": 0.78}}, "other_structures": {"others_that_r²SCAN+rVV10_relaxed_to_within_0.01_to_0.2_eV_a_cell": 0, "some_with_other_sites_or_bonds (which needn't be the next lowest)": [{"r²SCAN+rVV10_energy_above_this_one_eV_a_cell": 0.45, "added_atoms": "3 F bonded to 1 Al; 3 H bonded to 1 O; 1 F bonded to 2 Al; 1 H bonded to 1 F. Broken bonds of the surface's own: 20. New ones: 28."}, {"r²SCAN+rVV10_energy_above_this_one_eV_a_cell": 0.87, "added_atoms": "3 F bonded to 1 Al; 2 H bonded to 1 F; 2 H bonded to 1 O; 1 F bonded to 2 Al. Broken bonds of the surface's own: 20. New ones: 27."}]}, "structure": {"about": "Relaxed in r²SCAN+rVV10, in Cartesian Å, and without its 90 deepest atoms.", "cell": [[10.798, 0.0, 0.0], [0.674, 11.272, 0.0], [0.0, 0.0, 31.0]], "added": ["F 0.15 0.16 16.65", "F 7.97 8.05 16.13", "H 0.70 8.09 14.70", "H 0.71 3.92 13.88", "F 2.05 2.48 12.38", "H 4.49 11.15 12.33", "H 6.71 3.00 11.95", "F 4.67 1.83 11.30"], "others": ["F 4.54 10.25 16.38", "F 9.41 10.31 15.81", "Al 11.16 10.43 15.44", "O 10.82 8.67 15.11", "Al 9.03 8.66 15.04", "F 2.15 10.14 14.96", "Al 3.85 10.42 14.92", "F 3.58 0.44 13.95", "F 10.94 11.27 13.85", "F 4.37 9.14 13.83", "F 8.83 7.22 13.83", "F 1.63 4.55 13.78", "F 10.52 3.27 13.77", "F 1.89 7.56 13.75", "F 8.43 9.69 13.72", "F 8.84 4.73 12.48", "F 8.46 2.10 12.46", "F 3.99 4.15 12.42", "F 6.49 8.72 12.41", "F 6.30 0.04 12.40", "F 10.73 6.54 12.39", "F 4.48 6.99 12.39", "F 2.20 10.94 12.39", "F 11.18 9.12 12.37", "Al 8.91 6.68 12.12", "Al 2.27 4.28 12.11", "Al 4.67 8.75 12.10", "Al 9.88 3.21 12.10", "Al 1.58 7.69 12.09", "Al 11.29 11.18 12.09", "Al 8.07 9.98 12.02", "O 4.68 10.56 11.55", "O 9.56 10.89 11.50", "O 10.61 1.59 11.46", "O 2.22 6.05 11.45", "O 2.95 8.67 11.45", "O 7.28 6.38 11.44", "O 8.87 8.39 11.43", "O 6.42 3.75 11.43", "O 0.51 4.12 11.41", "Al 4.68 3.60 10.77", "Al 5.50 0.28 10.72", "Al 7.75 4.73 10.71", "Al 8.65 1.34 10.70", "Al 2.81 10.37 10.68", "Al 1.39 2.28 10.67", "Al 3.81 6.72 10.67", "Al 6.98 7.93 10.62", "Al 0.41 5.74 10.60", "Al 10.34 9.12 10.60", "O 8.95 3.23 10.38", "O 7.19 9.91 10.36", "O 0.64 7.67 10.35", "O 5.18 8.10 10.35", "O 0.95 10.37 10.35", "O 9.42 5.89 10.34", "O 2.77 3.59 10.34", "O 6.95 1.28 10.24", "O 4.78 5.35 10.22", "O 2.29 0.84 10.22", "O 9.44 1.00 9.02", "O 3.11 7.28 9.01", "O 0.68 2.79 9.00", "O 3.51 9.97 9.00", "O 4.85 0.53 9.00", "O 7.29 5.07 8.98", "O 9.69 9.57 8.98", "O 5.27 3.22 8.97", "O 7.70 7.74 8.97", "O 1.11 5.48 8.96", "Al 9.66 2.91 8.67", "Al 2.18 4.00 8.64", "Al 4.57 8.52 8.63", "Al 8.79 6.27 8.63", "Al 7.87 9.67 8.63", "Al 6.34 1.78 8.62", "Al 11.19 10.83 8.62", "Al 3.05 0.64 8.61", "Al 1.32 7.41 8.61", "Al 5.46 5.12 8.60"]}, "run_times": ["r²SCAN+rVV10 relaxation of the starting surface in our DFT code, with other functionals' single points, 2 runs (170 atoms): 555 to 664 s each on 16 vCPUs (AMD EPYC).", "r²SCAN+rVV10 relaxations of a gas in our DFT code, with other functionals' single points, 3 runs (2 to 4 atoms): 85 to 1,851 s each on 8 vCPUs (AMD EPYC).", "relaxations with the treatment undone, on the learned potential PET-MAD-S (1.6): 60 s on 16 vCPUs (AMD EPYC 9755).", "HSE06 single points in our DFT code, from r²SCAN+rVV10's states, 2 runs (170 to 175 atoms): 44 to 109 s each on one H100.", "basin hopping on the learned potentials PET-MAD-XS and PET-MAD-S (1.6), 8 runs (178 atoms): 4,059 to 7,356 s each on 16 vCPUs (AMD EPYC, Intel Xeon).", "random changes to structures, with no calculation, 2 runs: 11 to 21 s each on 4 vCPUs (AMD EPYC, Intel Xeon).", "relaxations with a learned potential, and not DFT, 6 runs (178 atoms): 3 to 52 s each on one shared H100.", "r²SCAN+rVV10 relaxations of a coverage's candidates in our DFT code, with other functionals' single points, 2 runs (178 atoms): 1,239 to 4,976 s each on 16 vCPUs (AMD EPYC, AMD EPYC 9755).", "r²SCAN+rVV10 relaxations of the surfaces that products leave behind, in our DFT code, with other functionals' single points (175 atoms): 2,163 s on 16 vCPUs (AMD EPYC 9755)."]}